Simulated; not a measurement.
{"formula": "La4Bi2S9", "space_group": "Pnma", "property": "point defect", "of": {"defect": "Bi on S's site", "site": ["S", "4c", 0.4396, 0.25, 0.2115]}, "method": {"name": "HSE06 supercell at one k-point, with the atoms held where r²SCAN+rVV10 left them after a search in PBEsol, and corrected for its size", "program": "VASP 6.6.1, with our DFT code for the band gap and the permittivities, and pydefect 0.10.1 for the correction"}, "notes": ["Only the nearest neighbours are listed, so longer bonds may be left out."], "caution": "The crystal's structure or ground state is in some doubt; see the notes after the results.", "structure": {"cell": {"a": 28.467, "b": 4.025, "c": 12.907}, "sites": [["La", "4c", 0.0509, 0.25, 0.2444], ["La", "4c", 0.1866, 0.25, 0.1124], ["La", "4c", 0.3075, 0.25, 0.9319], ["La", "4c", 0.3206, 0.25, 0.2674], ["Bi", "4c", 0.0606, 0.25, 0.5742], ["Bi", "4c", 0.4344, 0.25, 0.4445], ["S", "4c", 0.1341, 0.25, 0.9013], ["S", "4c", 0.1453, 0.25, 0.322], ["S", "4c", 0.1574, 0.25, 0.598], ["S", "4c", 0.2558, 0.25, 0.7358], ["S", "4c", 0.2687, 0.25, 0.469], ["S", "4c", 0.3881, 0.25, 0.6286], ["S", "4c", 0.4396, 0.25, 0.2115], ["S", "4c", 0.4602, 0.25, 0.9049], ["S", "4c", 0.4987, 0.25, 0.6119]], "relaxed_in": "r²SCAN+rVV10", "starting_structure": "a calculated one from the Materials Project"}, "values": {"host_band_gap_eV": 1.71, "stable_charges": [3, 1, -1], "further_charges_may_be_stable": true, "transition_levels": [{"charges": "+3/+1", "above_valence_band_eV": 0.63, "below_conduction_band_eV": 1.07}, {"charges": "+1/-1", "above_valence_band_eV": 1.1, "below_conduction_band_eV": 0.6}]}, "ground_state": {"method": "r²SCAN+rVV10", "program": "our DFT code", "energy_above_hull_meV_per_atom": 13, "magnetic_order": "none"}, "notes_on_the_results": {"notes": ["Charges from +3 to −1 were calculated, in a supercell of 180 atoms whose images lie 12.1 Å apart. There, at one mean-value k-point, away from Γ, VASP relaxed 17 defect structures with PBEsol, and then, with r²SCAN+rVV10, the best at each charge that the defect held. A relaxation stops, often at its first step in the second functional, once it is predicted to gain under 4 meV more in the first or 8 meV in the second, and that gain is counted. One that runs out of steps may have up to 50 meV left. The size correction (after Kumagai and Oba) uses a static permittivity of 23 to 30 by axis. Of three sites it is on the one that is lowest at a charge of −1, by 0.43 and 0.63 eV in PBEsol. Its other charges were started only there, and on another site its levels may differ. Of the nine sites that S has, only three were calculated.", "VASP then ran HSE06 on five of the defect's structures and on the perfect cell, with the atoms held. Those are the states that were stable in r²SCAN or might become so, and the hybrid hasn't tested any other charge. The valence-band top is the perfect cell's highest level, moved by r²SCAN's step from its k-point to the true top, and the gap of 1.7 eV is HSE06's by our DFT code. These values leave out spin–orbit coupling, which narrows the ground state's gap by 0.03 eV.", "As the Fermi level rises through the gap, the defect's charge goes from +3 to +1, then −1. (+3/+1) lies 0.63 eV above the valence-band top and 1.07 eV below the conduction-band bottom. It takes more than one electron at once (negative U), and there the charge +2 lies 0.28 eV higher. (+1/−1) lies 1.10 eV above the valence-band top and 0.60 eV below the conduction-band bottom. It takes more than one electron at once, but there the charge 0 lies 0.09 eV higher, so near that a negative U isn't shown.", "Counting from the valence-band top, the study from r²SCAN+rVV10's energies, in the same gap, has (+3/+1) at 0.62 eV; (+1/−1) at 1.09 eV.", "At a charge of −1, it has 3 Bi at 2.89 to 3.03 Å, 2 La at 3.32 to 3.46 Å and 2 S at 3.50 Å, where S had 3 Bi at 2.68 to 3.01 Å, 2 La at 3.22 to 3.46 Å and 2 S at 3.51 Å. At a charge of +1, it has 1 S at 2.75 Å, 3 Bi at 2.98 to 3.17 Å and 1 La at 3.40 Å, where S had 3 Bi at 2.68 to 3.01 Å and 2 La at 3.22 to 3.46 Å (of which 1 La is now 3.75 Å away), and lies 0.4 Å off the site. At a charge of +3, it has 2 S at 2.65 Å and 1 La at 3.21 Å, where S had 3 Bi at 2.68 to 3.01 Å and 2 La at 3.22 to 3.46 Å (of which 1 La is now 4.23 Å away and 3 Bi are now 3.24 to 3.34 Å away), and lies 0.9 Å off the site.", "Much of the conduction-band bottom lies on La, whose 4f levels r²SCAN+rVV10 misplaces, so the defect's levels are less sure than usual. Not every starting structure settled in the search for a distortion that traps an electron at a charge of +1, so a lower state at a charge of 0 may have been missed.", "The remaining notes are on the crystal's structure and ground state.", "Spin–orbit coupling narrows the gap in r²SCAN+rVV10 little, if at all. In our tests on such compounds of Pb, Bi or Po, that gap was typically 20 to 30% narrower than HSE06's, which may itself be too wide."], "on_the_method": {"known_error": "This sort of defect wasn't checked systematically, but donors' levels deeper than 0.1 eV were 0.3 eV from measured ones on average, and anion vacancies' 0.5 eV."}}, "run_times": {"this_property": ["Our DFT code, r²SCAN single point, 2 runs (60 atoms): 23 s (10 k-points) and 47 s (28 k-points) on 16 vCPUs (AMD EPYC).", "Our DFT code, r²SCAN single point with band energies, 2 runs (60 atoms, 10 k-points): 35 s (bands at 9 k-points) and 99 s (bands at 40 k-points) on 16 vCPUs (AMD EPYC).", "Our DFT code, HSE06 single point (60 atoms, 6 k-points): 12 min on 32 vCPUs (AMD EPYC).", "Our DFT code, r²SCAN single point with band energies (60 atoms, 21 k-points, bands at 4 k-points): 21 s on 16 vCPUs (AMD EPYC).", "Our DFT code, r²SCAN DFPT Γ-point phonons, permittivity and Born charges with their ground state (60 atoms, 16 k-points, further k-points of its own for the field's response): 15 min on 16 vCPUs (AMD EPYC).", "pydefect, finite-size charge corrections, 28 runs: 2 to 9 s each on 4 vCPUs, summing to 1.8 min.", "Its runs, timed or not, include those on the perfect crystal, and the semilocal search for the defect's structures."]}}